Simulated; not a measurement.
{"formula": "RbNF6", "space_group": "R-3", "property": "relaxed structure and formation energy", "method": {"name": "r²SCAN", "program": "dft", "known_error": "On oxides and halides in our tests, it missed measured formation enthalpies by 0.07 eV per atom and volumes by 1% on average. Its competing phases and elements may have used any of our builds. Put on one zero, their energies agreed within 0.13 meV per atom in nine of ten, but about one magnetic run in fifty ended in another state."}, "notes": ["The hull is built from a list of measured and predicted phases of these elements, in the same method. Most of those were relaxed by a learned potential and then loosely by DFT, which in a few left the potential's cell as it was.", "The formation energy is relative to bcc Rb, N₂ molecules and F₂ molecules.", "Our list of phases has no other structure of this formula, so none was compared.", "The gap of a halide in r²SCAN is typically 25 to 35% too narrow, by our tests."], "structure": {"cell": {"a": 7.214, "c": 7.187}, "sites": [["Rb", "3a", 0, 0, 0], ["N", "3b", 0, 0, 0.5], ["F", "18f", 0.0481, 0.1958, 0.6258]], "relaxed_in": "r²SCAN", "before_relaxation": {"source": "a calculated one, made by putting other elements into a structure from the Materials Project or the Crystallography Open Database and relaxing it with the learned potential PET-OMat", "space_group": "R-3", "cell": {"a": 7.468, "c": 7.322}, "sites": [["Rb", "3a", 0, 0, 0], ["N", "3b", 0, 0, 0.5], ["F", "18f", 0.0781, 0.1986, 0.6256]]}}, "values": {"formation_energy_eV_per_atom": -0.788, "energy_above_hull_meV_per_atom": 256, "cohesive_energy_eV_per_atom": 2.14, "band_gap_eV": 2.67, "gap_is_direct": false, "least_direct_gap_eV": 2.71, "density_g_per_cm3": 3.28, "volume_Å3_per_atom": 13.5, "magnetic_order": "none", "dimensions_of_bonding": 3, "is_polar": false, "nearest_neighbours_Å": {"N–F": 1.56, "Rb–F": 2.98}, "neighbours": {"Rb": "12 F at 2.98 Å", "N": "6 F at 1.56 Å", "F": "1 N at 1.56 Å and 2 Rb at 2.98 Å"}, "lowest_mixture_of_other_formulas": [{"formula": "NF3", "space_group": "Pnma", "share_of_atoms": 0.5, "formation_energy_eV_per_atom": -0.527, "structure_is_from": "Alexandria"}, {"formula": "RbF3", "space_group": "R-3m", "share_of_atoms": 0.5, "formation_energy_eV_per_atom": -1.562, "structure_is_from": "our own calculations"}], "energy_above_that_mixture_meV_per_atom": 256}, "notes_on_the_results": {"notes": ["DFT reaches this structure both by itself and after a learned potential has taken the relaxation's first steps. No distortion of lower symmetry was looked for, except any that an order of spins or orbitals brings, so the crystal may be unstable against one.", "No moments survive from a start with parallel spins.", "The band gap is indirect, from the zone-boundary point k = (0.5, 0, 0.5) to Γ. The least direct gap lies at Γ. Here k is in the reciprocal axes of the conventional cell."]}, "run_times": {"relaxation_and_ground_state": ["The learned potential PET-MAD, first guess at the structure, which DFT may not use (8 atoms): 9 s on 4 vCPUs (AMD EPYC).", "r²SCAN single point, 3 runs (8 atoms): from 4 s (325 k-points) to 10 s (100 k-points, spin-polarised) on 4 vCPUs, summing to 21 s.", "r²SCAN relaxation, 2 runs (8 atoms): 7 s (54 k-points, 6 steps) and 8 s (100 k-points, 5 steps) on 4 vCPUs (Intel Xeon).", "r²SCAN single point with band energies, 2 runs (8 atoms, 100 k-points): 3 s (bands at 25 k-points) and 5 s (bands at 109 k-points) on 4 vCPUs (AMD EPYC).", "Together these used 3.5 vCPU-minutes."]}}